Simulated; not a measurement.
{"formula": "BaZnBi2", "space_group": "I4/mmm", "property": "Bader charges", "method": {"name": "r²SCAN+rVV10, with Bader's analysis of the density", "program": "our DFT code", "known_error": "In our tests on over 100 crystals, our DFT code's and VASP's mean charges of an element differed by 0.01 e in the median, and by about 0.3 e at most, in perchlorates, where our DFT code's match a calculation with all the electrons."}, "notes": ["Sites are numbered by element in the order of the structure's list, and are given only where an element's atoms differ by 0.05 e or more.", "A Bader charge is not an oxidation state: in a salt it's usually smaller, and in an alloy it also counts how the atoms share the space.", "Our own script averages the atoms' charges, and gives any maximum of the density on a bond between two like atoms of a non-metal or metalloid to those atoms.", "Electrons between the atoms, as in an electride, count as an atom's unless the density has a maximum there.", "The values leave out spin–orbit coupling."], "structure": {"cell": {"a": 4.607, "c": 23.813}, "sites": [["Ba", "4e", 0, 0, 0.1196], ["Zn", "4d", 0, 0.5, 0.25], ["Bi", "4c", 0, 0.5, 0], ["Bi", "4e", 0, 0, 0.3197]], "relaxed_in": "r²SCAN+rVV10", "starting_structure": "a calculated one from the Materials Project"}, "values": {"mean_charges_e": {"Ba": 1.25, "Zn": 0.22, "Bi": -0.73}, "charges_of_unlike_sites_e": {"Bi1": -0.56, "Bi2": -0.91}, "mean_basin_volumes_Å3": {"Ba": 28.7, "Zn": 18.4, "Bi": 39.6}}, "ground_state": {"method": "r²SCAN+rVV10", "program": "our DFT code", "energy_above_hull_meV_per_atom": 1, "magnetic_order": "none"}, "run_times": {"this_property": ["Our DFT code, r²SCAN+rVV10 single point with Bader charges (8 atoms, 512 k-points): 50 s on 4 vCPUs (Intel Xeon)."]}}